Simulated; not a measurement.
{"formula": "TiTaN", "space_group": "P4/mmm", "property": "orbital make-up of the electronic states", "method": {"name": "r²SCAN, with Löwdin's projections of the states", "program": "our DFT code", "known_error": "In our tests on 61 crystals, our DFT code and VASP agreed within 0.05 eV on a centre and 1 point on a share nine times in ten, but another choice of orbitals often changes a share by 10 to 60% of itself, and typically moves a centre by 0.1 eV, or by 0.3 for an early metal's d and 0.7 for a metal's p."}, "notes": ["Our DFT code projects the states on free atoms' orbitals, made orthogonal by Löwdin's method, and our own script averages over energy, so counts and shares are approximate.", "A shell's centre is the mean energy of the middle 80% of its filled states, over all its element's atoms, and its marks are the means around their 10% and 90% points. Its count includes its share of the bonds, so a formally empty shell has one too.", "What a shell has below the lowest energy that is counted, as in the 2s bands of N, O and F, is left out, so its count can be short.", "Energies are from the Fermi level, and states are counted down to −12 eV. A shell may have gaps between its marks, so its centre is a mean and needn't be a level. Weight in a distant band can pull a mark far out, and the centre too.", "Densities of states are of both spins, and are converged to about 5%, except beside narrow peaks and in dips. Those at the Fermi level are averaged over about 0.1 eV, so beside a steep edge they take in its tail.", "The rest of the states lies in shells that aren't named, such as most elements' outer s, or in no orbital, as between the atoms. Most metals' empty p shells aren't projected on, so their neighbours' counts and shares take in part of that weight.", "These states are calculated without spin–orbit coupling, which would split Ta 5d."], "values": {"filled_shells": {"Ti 3d": {"electrons_per_atom": 2.6, "centre_eV": -2.92, "lower_mark_eV": -6.4, "upper_mark_eV": -0.6}, "Ta 5d": {"electrons_per_atom": 3.8, "centre_eV": -2.25, "lower_mark_eV": -5.5, "upper_mark_eV": -0.7}, "N 2p": {"electrons_per_atom": 4.1, "centre_eV": -5.48, "lower_mark_eV": -7.0, "upper_mark_eV": -3.3}}, "states_at_the_fermi_level_per_eV_per_atom": 0.33, "mean_states_per_eV_per_atom_in_ranges_from_the_fermi_level": {"−1.5 to 0 eV": 0.65, "−0.3 to 0 eV": 0.31, "0 to 0.3 eV": 0.28, "0 to 1.5 eV": 0.55}, "shares_at_the_fermi_level_percent": {"Ti 3d": 52, "Ta 5d": 31, "N 2p": 6, "the rest": 11}, "states_at_the_fermi_level_per_eV_per_atom_of_its_element": {"Ti 3d": 0.51, "Ta 5d": 0.31, "N 2p": 0.058}}, "structure": {"cell": {"a": 2.932, "c": 4.411}, "sites": [["Ti", "1a", 0, 0, 0], ["Ta", "1d", 0.5, 0.5, 0.5], ["N", "1c", 0.5, 0.5, 0]], "relaxed_in": "r²SCAN", "starting_structure": "a calculated one from the Alexandria database"}, "ground_state": {"method": "r²SCAN", "program": "our DFT code", "energy_above_hull_meV_per_atom": 91, "magnetic_order": "none"}, "notes_on_the_results": {"notes": ["Within 1.5 eV of the Fermi level the density of states, per eV and atom and averaged over about 0.1 eV, is highest (0.94) at −0.95 eV. It stays above half of that from −1.68 to −0.48 eV, which reaches beyond those 1.5 eV. Within 1.5 eV of the Fermi level it is lowest (0.27) at +0.15 eV."]}, "run_times": {"this_property": ["Our DFT code, r²SCAN single point with density of states (3 atoms, 1,152 k-points, 7,260-point k-mesh for the density of states): 12 s on 4 vCPUs (AMD EPYC)."]}}